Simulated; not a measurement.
{"title": "The residual resistivity of amorphous Ir45Ta30N25", "composition, at.%": {"Ir": 45.0, "Ta": 30.0, "N": 25.0}, "series": ["The residual resistivity of amorphous Ir–Ta–N with Ir:Ta about 3:2", "The residual resistivity of amorphous Ir–Ta–N with about 25 at.% N"], "method": "The Kubo–Greenwood formula, summed by our own script on the levels and velocities of plane-wave PAW DFT in VASP 6.6.1, in r²SCAN, PBEsol and LDA, all on structures that PBEsol relaxed at 520 eV on 2×2×2 k-points. Each method has one self-consistent run on each cell, on 8 other inequivalent k-points, at 400 eV, with a Gaussian smearing of 0.1 eV and the PBE PAW datasets N, Ta and Ir. The runs have no spin, and no moments were tried. A periodic cell conducts perfectly by itself, so each one's conductivity, as a mean over directions, was summed with an added scattering rate η of 0.1 to 0.5 eV (a Lorentzian's half width), and fitted to 1/(ρ + aη) + cη. The result is the cells' mean ρ, and the extrapolation is our own. The atoms are at rest, so it leaves out phonons, as well as grain boundaries, surfaces, spin–orbit coupling and localisation beyond the cell.", "structures found by": "Three glasses of 140 atoms in a cube were quenched on the learned potential PET-MAD-XS, which has no spin, with every mass set to 40 u. Each random packing was held at 4200 K for 4 ps, cooled to 1260 K at a fixed volume, in 20 ps, and then further at zero pressure. The learned potential PET-MAD relaxed its atoms, and PBEsol then relaxed those and its volume. That is a far faster quench than any real one, and a deposited film may be less dense, differently ordered, partly crystalline or of several phases.", "our tests": "We haven't tested the size of the glass's cell, or the speed of its quench.", "lab check": "This method missed its lab check on glasses. r²SCAN (or PBEsol, for one with moments) was off by a factor of 1.5 on average, where our limit for passing is 1.35, against the measured resistivities of 14 amorphous alloys of transition metals with Si, Al or N. It was too low for 12 of them, and sevenfold too low for the richest in Si. It also put two of Ti with Si in the wrong order, among three pairs that differ only in composition. All were of two elements, only one had N, and none had Cu, Ru, Rh, Ir, B, C, O or two transition metals.", "results": {"r²SCAN": {"the residual resistivity, in µΩ·cm": 249, "the same from each cell alone, µΩ·cm": [254, 234, 259], "the same from η of 0.2 to 0.6 eV, µΩ·cm": 246, "states at the Fermi level, per eV and atom": 0.45}, "PBEsol": {"the residual resistivity, in µΩ·cm": 232, "the same from each cell alone, µΩ·cm": [234, 222, 239], "the same from η of 0.2 to 0.6 eV, µΩ·cm": 228, "states at the Fermi level, per eV and atom": 0.5}, "LDA": {"the residual resistivity, in µΩ·cm": 228, "the same from each cell alone, µΩ·cm": [230, 218, 235], "the same from η of 0.2 to 0.6 eV, µΩ·cm": 225, "states at the Fermi level, per eV and atom": 0.5}}, "the methods' range, as % of their mean": 9, "each element's rough share of the states at the Fermi level within the atoms' spheres, in r²SCAN, %": {"Ir": 70, "Ta": 26, "N": 4}, "the relaxed cells, in PBEsol": {"density, g/cm³": 17.1, "shortest and typical distance from an atom of the first element to the nearest of the second, Å": {"N–N": [2.28, 2.61], "N–Ta": [1.9, 2.03], "N–Ir": [1.95, 2.12], "Ta–Ta": [2.77, 3.09], "Ta–Ir": [2.42, 2.61], "Ir–Ir": [2.47, 2.57]}}, "the first cell": {"vectors, Å": [[12.54, 0.0, 0.0], [0.0, 12.54, 0.0], [0.0, 0.0, 12.54]], "atoms, Å": [["N", 6.11, 8.94, 2.97], ["N", 3.96, 7.37, 6.16], ["N", 6.26, 3.71, 3.16], ["N", 11.04, 4.41, 8.68], ["N", 7.89, 11.54, 6.98], ["N", 0.89, 4.62, 10.5], ["N", 11.25, 7.84, 11.02], ["N", 2.2, 10.79, 10.01], ["N", 11.01, 6.83, 8.44], ["N", 9.82, 9.24, 4.45], ["N", 1.08, 5.63, 0.36], ["N", 5.88, 6.17, 1.75], ["N", 7.12, 12.45, 2.32], ["N", 9.28, 1.91, 1.82], ["N", 5.53, 0.95, 5.6], ["N", 0.99, 8.28, 12.23], ["N", 12.33, 9.39, 8.73], ["N", 4.68, 7.08, 3.8], ["N", 2.66, 7.05, 2.38], ["N", 11.09, 5.04, 12.17], ["N", 11.93, 7.68, 1.91], ["N", 10.05, 0.55, 4.43], ["N", 9.17, 8.74, 9.87], ["N", 4.74, 0.36, 11.95], ["N", 9.09, 1.87, 7.22], ["N", 8.19, 10.93, 4.33], ["N", 5.05, 4.79, 5.24], ["N", 6.94, 1.36, 0.23], ["N", 10.57, 7.08, 5.73], ["N", 9.82, 12.09, 8.58], ["N", 7.72, 3.95, 0.78], ["N", 5.47, 10.76, 5.07], ["N", 7.7, 1.83, 4.26], ["N", 10.03, 9.67, 7.37], ["N", 8.57, 5.69, 11.41], ["Ta", 9.38, 3.94, 12.09], ["Ta", 1.31, 8.42, 1.68], ["Ta", 8.53, 0.29, 0.88], ["Ta", 8.22, 3.39, 2.8], ["Ta", 1.89, 2.97, 9.82], ["Ta", 8.09, 0.63, 8.27], ["Ta", 8.57, 10.37, 8.88], ["Ta", 11.17, 7.86, 3.89], ["Ta", 3.85, 1.1, 6.78], ["Ta", 0.15, 3.71, 12.33], ["Ta", 4.62, 7.87, 1.92], ["Ta", 6.09, 5.67, 3.73], ["Ta", 11.54, 11.13, 8.07], ["Ta", 11.98, 6.83, 0.04], ["Ta", 10.28, 5.4, 6.93], ["Ta", 5.35, 0.54, 1.39], ["Ta", 10.28, 11.17, 3.82], ["Ta", 2.47, 5.78, 11.34], ["Ta", 5.9, 11.18, 7.09], ["Ta", 6.85, 12.45, 4.28], ["Ta", 11.67, 8.2, 7.13], ["Ta", 8.54, 9.78, 6.04], ["Ta", 7.75, 6.05, 0.88], ["Ta", 10.98, 1.58, 2.82], ["Ta", 2.24, 5.07, 1.89], ["Ta", 2.8, 6.77, 4.49], ["Ta", 10.17, 9.48, 11.55], ["Ta", 3.55, 11.38, 11.4], ["Ta", 9.41, 2.19, 5.38], ["Ta", 5.25, 8.68, 4.96], ["Ta", 6.6, 0.35, 11.06], ["Ta", 6.16, 2.95, 5.2], ["Ta", 6.91, 5.46, 10.24], ["Ta", 6.09, 3.16, 12.45], ["Ta", 3.91, 8.69, 7.7], ["Ta", 9.73, 6.86, 10.05], ["Ta", 0.19, 5.64, 8.86], ["Ta", 0.77, 9.42, 10.53], ["Ta", 8.12, 8.99, 3.19], ["Ta", 10.79, 2.49, 8.24], ["Ta", 1.74, 12.04, 4.12], ["Ta", 5.31, 5.85, 7.02], ["Ir", 12.06, 11.54, 11.42], ["Ir", 4.13, 1.83, 10.68], ["Ir", 8.67, 6.26, 3.36], ["Ir", 11.34, 11.84, 1.5], ["Ir", 3.5, 10.84, 5.9], ["Ir", 1.21, 11.13, 0.74], ["Ir", 4.52, 4.44, 10.68], ["Ir", 5.5, 7.06, 11.88], ["Ir", 1.21, 4.27, 7.13], ["Ir", 7.41, 7.39, 5.46], ["Ir", 6.6, 8.67, 7.64], ["Ir", 8.12, 4.89, 5.53], ["Ir", 11.91, 0.62, 5.32], ["Ir", 1.03, 12.32, 9.39], ["Ir", 10.44, 5.15, 1.68], ["Ir", 4.48, 5.14, 0.7], ["Ir", 3.19, 5.2, 8.44], ["Ir", 1.7, 1.89, 5.38], ["Ir", 6.45, 10.54, 1.66], ["Ir", 5.76, 10.43, 9.61], ["Ir", 11.89, 3.23, 5.73], ["Ir", 0.85, 8.41, 4.92], ["Ir", 12.34, 5.94, 5.4], ["Ir", 1.74, 0.86, 11.7], ["Ir", 2.25, 7.54, 9.44], ["Ir", 9.84, 7.73, 1.39], ["Ir", 3.61, 3.66, 6.04], ["Ir", 3.03, 8.33, 11.94], ["Ir", 5.5, 0.5, 8.79], ["Ir", 7.2, 8.15, 10.16], ["Ir", 4.47, 11.48, 3.44], ["Ir", 2.81, 9.53, 3.66], ["Ir", 12.0, 1.58, 10.41], ["Ir", 3.39, 11.31, 8.48], ["Ir", 7.85, 6.35, 7.87], ["Ir", 10.7, 1.57, 0.03], ["Ir", 1.67, 7.0, 7.02], ["Ir", 9.04, 4.27, 9.18], ["Ir", 12.27, 10.63, 5.58], ["Ir", 3.66, 10.3, 1.28], ["Ir", 9.78, 12.08, 10.6], ["Ir", 0.21, 10.33, 2.99], ["Ir", 1.4, 12.19, 6.82], ["Ir", 12.4, 3.72, 2.68], ["Ir", 4.76, 2.89, 2.18], ["Ir", 2.8, 3.0, 0.16], ["Ir", 6.79, 2.76, 9.91], ["Ir", 9.25, 1.99, 10.42], ["Ir", 4.89, 7.1, 9.37], ["Ir", 4.0, 1.37, 4.18], ["Ir", 0.53, 1.57, 1.3], ["Ir", 7.68, 10.78, 11.58], ["Ir", 0.65, 1.86, 7.85], ["Ir", 5.34, 9.58, 12.03], ["Ir", 6.96, 3.86, 7.55], ["Ir", 4.67, 3.02, 8.33], ["Ir", 10.3, 4.33, 4.11], ["Ir", 7.71, 8.47, 0.21], ["Ir", 1.51, 9.63, 7.44], ["Ir", 2.77, 0.3, 1.82], ["Ir", 9.24, 10.4, 1.23], ["Ir", 2.22, 2.64, 2.83], ["Ir", 1.69, 4.5, 4.49]]}, "run_times": ["melting and quenching, on the learned potential PET-MAD-XS, 3 runs (140 atoms): 1,102 to 1,111 s each on 4 vCPUs (AMD EPYC).", "relaxations with the learned potential PET-MAD, and not DFT, 3 runs (140 atoms): 46 to 77 s each on 4 vCPUs (AMD EPYC).", "PBEsol relaxation, in VASP, 9 runs (140 atoms): 706 to 4,400 s each on 32 vCPUs (AMD EPYC, Intel Xeon).", "r²SCAN single point with optical matrix elements, in VASP, 3 runs (140 atoms): 1,342 to 1,974 s each on 32 vCPUs (AMD EPYC, Intel Xeon).", "PBEsol single point with optical matrix elements, in VASP, 3 runs (140 atoms): 1,045 to 1,572 s each on 32 vCPUs (AMD EPYC).", "LDA single point with optical matrix elements, in VASP, 3 runs (140 atoms): 938 to 1,664 s each on 32 vCPUs (AMD EPYC, Intel Xeon)."]}